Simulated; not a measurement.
{"formula": "BaRh2Zn", "space_group": "R3m", "property": "Bader charges", "method": {"name": "r²SCAN, with Bader's analysis of the density", "program": "our DFT code", "known_error": "In our tests on over 100 crystals, our DFT code's and VASP's mean charges of an element differed by 0.01 e in the median, and by about 0.3 e at most, in perchlorates, where our DFT code's match a calculation with all the electrons."}, "notes": ["A Bader charge is not an oxidation state: in a salt it's usually smaller, and in an alloy it also counts how the atoms share the space.", "Our own script averages the atoms' charges, and gives any maximum of the density on a bond between two like atoms of a non-metal or metalloid to those atoms.", "Electrons between the atoms, as in an electride, count as an atom's unless the density has a maximum there."], "caution": "The crystal's structure or ground state is in some doubt; see the notes after the results.", "structure": {"cell": {"a": 4.404, "c": 16.63}, "sites": [["Ba", "3a", 0, 0, 0], ["Rh", "3a", 0, 0, 0.1828], ["Rh", "3a", 0, 0, 0.5057], ["Zn", "3a", 0, 0, 0.8148]], "relaxed_in": "r²SCAN", "starting_structure": "a calculated one from the Alexandria database"}, "values": {"mean_charges_e": {"Ba": 1.26, "Rh": -0.67, "Zn": 0.07}, "mean_basin_volumes_Å3": {"Ba": 29.2, "Rh": 23.6, "Zn": 16.6}}, "ground_state": {"method": "r²SCAN", "program": "our DFT code", "energy_above_hull_meV_per_atom": 33, "magnetic_order": "ferromagnetic", "kind_of_order_is_decided_in_this_method": false}, "notes_on_the_results": {"notes": ["The remaining notes are on the crystal's structure and ground state.", "The crystal lies 33 meV per atom above another structure of this formula, one from Alexandria in space group R-3m.", "The magnetic order is undecided, since the lowest states are too close to rank with confidence. DFT often gives a metal weak moments that the real one lacks, so this one's may not be real."]}, "run_times": {"this_property": ["Our DFT code, r²SCAN single point with Bader charges (4 atoms, 2,704 k-points, spin-polarised): 43 s on 16 vCPUs (AMD EPYC)."]}}